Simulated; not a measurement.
{"material": "A free film of wurtzite (P6₃mc) AlN with (0001) faces, 7 layers of cations thick, in a 2×2 cell, at its crystal's own lattice, with 3 × (OH⁻ added on the polarisation's positive face and H⁺ added on its negative one) in the cell, doped with 1 × (1 La for Al) in the cell", "series": ["A free film of wurtzite (P6₃mc) AlN with (0001) faces, 7 layers of cations thick, in a 2×2 cell, at its crystal's own lattice, with 3 × (OH⁻ added on the polarisation's positive face and H⁺ added on its negative one) in the cell, doped with 1 × (a dopant's neutral group) in the cell. What changes is the dopant."], "method": "Plane-wave PAW DFT in VASP 6.6.1, with static nuclei and a 600 eV cutoff, on a neutral periodic film of Al27LaN28H6O3 with 14 Å of vacuum and a dipole correction. It was cut from the crystal's r²SCAN+rVV10 structure (indexed on a cell of 3.102, 3.102 and 4.970 Å at 90.0°, 90.0° and 120.0°), with a face of 6.203 × 6.203 Å at 60.0°. Energies are on a 3×3 k-mesh. Levels are on a 2×2 one with Γ, which can miss a band's edge, and so are HSE06's energies, as differences from r²SCAN+rVV10's. One-shot HSE06 is HSE06's energy and levels on r²SCAN+rVV10's orbitals, without self-consistency. There is no vibrational energy, substrate or electrode. The cell has 28 cation sites, 4 in each layer, so the dopants aren't dilute. At each depth the learned potential PET-MAD, with an electrostatic term of ours, searched their sites and surroundings, from the undoped film's r²SCAN+rVV10 structure. The dopants stay in the named layers of cations, or for an anion beside them, and anything that only balances their charge may lie about a layer further. The middle is only 3 layers under a face's, so it isn't the bulk. The faces' water and hydroxyls start as in the undoped film. Their protons may move, and their O may be replaced or taken, but they weren't otherwise searched again. A vacancy is the undoped film's site that ends empty, so one at an adsorbed water's or hydroxyl's place means that this has filled the vacancy in the lattice. r²SCAN+rVV10 relaxed the lowest few, with every atom free and steps from PET-MAD, and the other functionals' values are single points on the lowest that keeps the phase, or failing that the lowest. For the solution energy the undoped film takes up 1 cation of rock-salt LaN and gives off 1 cation of wurtzite AlN. By our own mark, a doped film keeps its phase if the bonds of the half of its cations that lie furthest from the dopants are, as vectors, within 0.16 Å of the undoped film's on average.", "known_errors": ["r²SCAN+rVV10's segregation energies, against 4 estimated from annealed surfaces (Y in ZrO2 and Al2O3, Ca in MgO and Mg in Al2O3): 143% off on average (our mark is 50%), and 3 are too large in size; 4 of 4 have the right sign. This missed our marks. Their trends across dopants, and the solution energies, are unchecked.", "The crystals' ionisation energies in HSE06, one-shot or self-consistent, against 9 from photoemission on oxides and GaN: 7% off on average (our mark is 10%), and 3 are too large in size; the changes between them are 71% off (mark 50%), and 24 of 27 go the right way. This missed our marks.", "A search with twice the effort, from another seed, found a lower form, by over 0.05 eV a cell, in 3 of 35 of the dopants' depths that keep their phase. The largest gain was 1.05 eV a cell, or 70% of their mean solution energy.", "With hydrogen on the faces, the levels depend on which of several nearly tied arrangements is lowest. In 33 of our first 94 watered films with several forms, those within 0.1 eV of each other differed by over 0.5 eV in the vacuum's step, and by up to 1.9 eV, or 30% of an ionisation energy.", "In PBEsol, Quantum ESPRESSO's energies for each area differ from VASP's by 1.1% on average, in 82 of our bare films.", "On average over the 39 of our bare AlN films that had both, one-shot HSE06 differs from self-consistent HSE06 by 0.2% in the energy for each area, +0.12 eV (+1.9%) in the ionisation energy and +0.01 eV (+0.3%) in the gap.", "A dopant's own empty level may be further off. One-shot gaps are wider than self-consistent ones by 10% in TiO2, 32% in CeO2, and within 5% of them in our other compounds that had both.", "A doped film often has several nearly tied forms, and which is lowest can change the vacuum's step by 1 eV, or as much as its whole size."], "doubts": ["Some of these results are doubtful; see the notes after them."], "thickness_at_the_crystal's_density_nm": 1.74, "the_polarisation's_positive_face": "top", "segregation_energy_eV_per_La": {"about": "The film's energy with the dopants there, over that with them in its middle.", "in the top layer": {"r²SCAN+rVV10": -5.556, "r²SCAN": -5.646, "PBEsol": -4.774, "LDA": -4.755, "one-shot HSE06": -5.636, "methods_agree_on_the_sign": "yes"}, "in the bottom layer": {"r²SCAN+rVV10": -2.237, "r²SCAN": -2.313, "PBEsol": -1.937, "LDA": -1.862, "one-shot HSE06": -2.182, "methods_agree_on_the_sign": "yes"}}, "about_the_edges": "Against the vacuum beside each face. The film's own edges are its last filled and first empty levels, wherever in the film they lie.", "the_undoped_film's_own_edges_eV": {"r²SCAN+rVV10": {"top": {"ionisation_energy": 5.37, "electron_affinity": 2.67}, "bottom": {"ionisation_energy": 3.49, "electron_affinity": 0.79}, "gap": 2.7}, "one-shot HSE06": {"top": {"ionisation_energy": 6.02, "electron_affinity": 2.7}, "bottom": {"ionisation_energy": 4.14, "electron_affinity": 0.82}, "gap": 3.32}}, "about_the_sites": "Coordinations are Hoppe's effective ones, with their weighted bond lengths, and charges are Bader's.", "with_the_dopants": {"in the top layer": {"search": "PET-MAD relaxed 471 starts, of which 0 left the phase, and r²SCAN+rVV10 relaxed 5. Of PET-MAD's starts, 4 came from the forms that like dopants or hosts take. The others ended +0.20, +0.22, +0.33 and +0.36 eV from this one.", "r²SCAN+rVV10_change_in_the_bonds_far_from_them_A": 0.0, "that_change_in_each_layer_from_the_top_A": [0.89, 0.06, 0.02, 0.0, 0.0, 0.0, 0.0], "solution_energy_eV_per_La": {"r²SCAN+rVV10": -1.748, "r²SCAN": -1.806, "PBEsol": -1.375, "LDA": -1.486, "one-shot HSE06": -1.895, "methods_agree_on_the_sign": "yes"}, "change_from_the_undoped_film_in_the_top's_vacuum_over_the_bottom's_eV": {"r²SCAN+rVV10": -0.77, "r²SCAN": -0.77, "PBEsol": -0.69, "LDA": -0.68}, "the_film's_own_edges_eV": {"r²SCAN+rVV10": {"top": {"ionisation_energy": 4.58, "electron_affinity": 1.9}, "bottom": {"ionisation_energy": 3.47, "electron_affinity": 0.79}, "gap": 2.68}, "one-shot HSE06": {"top": {"ionisation_energy": 5.22, "electron_affinity": 1.93}, "bottom": {"ionisation_energy": 4.11, "electron_affinity": 0.82}, "gap": 3.3}}, "r²SCAN+rVV10_sites": [{"what": "La", "depth_under_the_top_layer_A": -0.41, "coordination": 5.3, "bond_A": 2.478, "bader_charge_e": 2.14}]}, "in the middle": {"search": "PET-MAD relaxed 175 starts, of which 0 left the phase, and r²SCAN+rVV10 relaxed 3. Of PET-MAD's starts, 1 came from the forms that like dopants or hosts take. The others ended +0.17 and +0.21 eV from this one.", "r²SCAN+rVV10_change_in_the_bonds_far_from_them_A": 0.03, "that_change_in_each_layer_from_the_top_A": [0.04, 0.09, 0.18, 0.21, 0.07, 0.02, 0.01], "solution_energy_eV_per_La": {"r²SCAN+rVV10": 3.809, "r²SCAN": 3.84, "PBEsol": 3.399, "LDA": 3.269, "one-shot HSE06": 3.742, "methods_agree_on_the_sign": "yes"}, "change_from_the_undoped_film_in_the_top's_vacuum_over_the_bottom's_eV": {"r²SCAN+rVV10": -0.24, "r²SCAN": -0.24, "PBEsol": -0.23, "LDA": -0.23}, "the_film's_own_edges_eV": {"note": "The levels' k-mesh misses a band's edge, so none is given."}, "r²SCAN+rVV10_sites": [{"what": "La", "depth_under_the_top_layer_A": 7.63, "coordination": 4.0, "bond_A": 2.239, "bader_charge_e": 1.74}]}, "in the bottom layer": {"search": "PET-MAD relaxed 407 starts, of which 0 left the phase, and r²SCAN+rVV10 relaxed 2. Of PET-MAD's starts, 4 came from the forms that like dopants or hosts take. The others ended +0.27 eV from this one.", "r²SCAN+rVV10_change_in_the_bonds_far_from_them_A": 0.0, "that_change_in_each_layer_from_the_top_A": [0.0, 0.0, 0.0, 0.0, 0.01, 0.04, 0.52], "solution_energy_eV_per_La": {"r²SCAN+rVV10": 1.572, "r²SCAN": 1.527, "PBEsol": 1.462, "LDA": 1.407, "one-shot HSE06": 1.559, "methods_agree_on_the_sign": "yes"}, "change_from_the_undoped_film_in_the_top's_vacuum_over_the_bottom's_eV": {"r²SCAN+rVV10": 1.87, "r²SCAN": 1.93, "PBEsol": 1.73, "LDA": 1.67}, "the_film's_own_edges_eV": {"r²SCAN+rVV10": {"top": {"ionisation_energy": 5.37, "electron_affinity": 4.88}, "bottom": {"ionisation_energy": 1.51, "electron_affinity": 1.02}, "gap": 0.49}, "one-shot HSE06": {"top": {"ionisation_energy": 6.02, "electron_affinity": 4.78}, "bottom": {"ionisation_energy": 2.16, "electron_affinity": 0.92}, "gap": 1.24}}, "r²SCAN+rVV10_sites": [{"what": "La", "depth_under_the_top_layer_A": 17.05, "coordination": 2.7, "bond_A": 2.2, "bader_charge_e": 1.72}]}}, "r²SCAN+rVV10_structure_with_the_dopants_in_the_top_layer": {"cell_A": [[6.203, 0.0, 0.0], [3.102, 5.372, 0.0], [0.0, 0.0, 33.7]], "fractional_positions": {"H": "0.7368 0.9707 0.7917; 0.2656 0.8749 0.7706; 0.8856 0.9814 0.7527; 0.6878 0.1809 0.2084; 0.6878 0.6777 0.2084; 0.1843 0.1809 0.2083", "N": "0.7369 0.9660 0.7615; 0.3776 0.7726 0.7479; 0.6693 0.6801 0.6834; 0.1900 0.1667 0.6782; 0.8508 0.3510 0.6084; 0.8499 0.8505 0.6083; 0.3545 0.8427 0.6074; 0.3567 0.3442 0.6071; 0.1855 0.1802 0.5340; 0.1849 0.6805 0.5339; 0.6865 0.6809 0.5336; 0.6873 0.1806 0.5336; 0.3527 0.3471 0.4598; 0.3526 0.8469 0.4598; 0.8530 0.3471 0.4598; 0.8530 0.8470 0.4596; 0.1861 0.1803 0.3859; 0.6865 0.1805 0.3859; 0.6864 0.6799 0.3859; 0.1864 0.6801 0.3853; 0.8503 0.8481 0.3117; 0.3546 0.3437 0.3116; 0.3546 0.8481 0.3116; 0.8532 0.3467 0.3116; 0.1866 0.6798 0.2393; 0.6865 0.1797 0.2387; 0.6864 0.6802 0.2387; 0.1868 0.1797 0.2387", "O": "0.9334 0.4014 0.7450; 0.6915 0.2038 0.6805; 0.1941 0.6710 0.6768", "Al": "0.6968 0.7127 0.7398; 0.8703 0.3414 0.6941; 0.3271 0.8447 0.6936; 0.6854 0.6860 0.6279; 0.6852 0.1815 0.6273; 0.1841 0.6758 0.6245; 0.1900 0.1784 0.6240; 0.8511 0.3490 0.5524; 0.8509 0.8487 0.5523; 0.3540 0.8454 0.5518; 0.3546 0.3460 0.5515; 0.1858 0.1803 0.4781; 0.1856 0.6805 0.4781; 0.6865 0.6804 0.4779; 0.6868 0.1802 0.4779; 0.8531 0.3469 0.4041; 0.3526 0.3476 0.4040; 0.3525 0.8465 0.4040; 0.8538 0.8465 0.4039; 0.1884 0.1790 0.3303; 0.6855 0.6819 0.3303; 0.6855 0.1791 0.3303; 0.1866 0.6799 0.3290; 0.8532 0.3466 0.2565; 0.8657 0.8403 0.2556; 0.3470 0.8403 0.2556; 0.3470 0.3589 0.2556", "La": "0.3433 0.3523 0.7255"}}, "notes_on_the_results": {"doubts": ["With the host's own atoms put back, the film with the dopants in the top layer relaxes in PET-MAD to 0.99 eV over the undoped film, so its values probably include a lasting rearrangement of the host or its protons.", "With the host's own atoms put back, the film with the dopants in the bottom layer relaxes in PET-MAD to 1.76 eV over the undoped film, so its values probably include a lasting rearrangement of the host or its protons."]}, "run_times": ["a crystal's r²SCAN+rVV10 relaxation in VASP, with steps from PET-MAD, 2 runs (2 to 4 atoms): 162 to 482 s each on 8 vCPUs (AMD EPYC, Intel Xeon).", "a search of the faces with the learned potential PET-MAD, 4 runs (14 to 65 atoms): 182 to 377 s each on 16 vCPUs (AMD EPYC, Intel Xeon).", "a film's r²SCAN+rVV10 relaxation in VASP, with steps from PET-MAD, 12 runs (65 atoms): 506 to 2,735 s each on 32 vCPUs (AMD EPYC, Intel Xeon).", "a search of the dopants' sites with the learned potential PET-MAD, 10 runs (65 atoms): 111 to 263 s each on 32 vCPUs (AMD EPYC, Intel Xeon).", "a search of the dopants' sites with the learned potential PET-MAD, 3 runs (65 atoms): 23 to 84 s each on 8 vCPUs (AMD EPYC).", "a film's single points in VASP, in r²SCAN+rVV10, r²SCAN, PBEsol and the LDA, with Bader's charges by critic2, 4 runs (65 atoms): 948 to 2,132 s each on 32 vCPUs (AMD EPYC).", "a film's one-shot HSE06 single point in VASP, after one in r²SCAN+rVV10, 4 runs (65 atoms): 595 to 1,471 s each on 16 vCPUs (AMD EPYC, Intel Xeon).", "a crystal's single points in VASP, in r²SCAN+rVV10, r²SCAN, PBEsol and the LDA, with Bader's charges by critic2, 3 runs (2 to 16 atoms): 229 to 248 s each on 8 vCPUs (AMD EPYC, Intel Xeon).", "a crystal's one-shot HSE06 single point in VASP, after one in r²SCAN+rVV10, 3 runs (2 to 16 atoms): 73 to 93 s each on 8 vCPUs (AMD EPYC, Intel Xeon).", "a film's r²SCAN+rVV10 single point in VASP, as a triplet (65 atoms): 2,627 s on 32 vCPUs (AMD EPYC)."]}